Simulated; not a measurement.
{"formula": "Ba3Bi2(PO4)4", "space_group": "C2/c", "property": "point defect", "of": {"defect": "interstitial O"}, "method": {"name": "r²SCAN supercell at one k-point, searched from several starting structures in PBEsol, corrected for its size, and set against HSE06's band edges", "program": "VASP 6.6.1, with our DFT code for the band edges and the permittivity, and pydefect 0.10.1 for the correction"}, "notes": ["Charges from +2 to −2 were calculated, in a supercell of 100 atoms whose images lie 11.1 Å apart. There, at one mean-value k-point, away from Γ, VASP relaxed 16 defect structures with PBEsol, and then, with r²SCAN, the best at each charge that the defect held. A relaxation stops, often at its first step in the second functional, once it is predicted to gain under 4 meV more in the first or 8 meV in the second, and that gain is counted. One that runs out of steps may have up to 50 meV left. The size correction (after Kumagai and Oba) uses a static permittivity of 9 to 26 by axis.", "The band edges are HSE06's, by our DFT code, 5.5 eV apart. Aligned by the mean electrostatic potential, HSE06's valence-band top lies 0.80 eV below r²SCAN's, and its conduction-band bottom 0.26 eV above r²SCAN's, whose gap is 4.48 eV with the supercell's settings. These values leave out spin–orbit coupling, which narrows the ground state's gap by 0.78 eV. Unless it is said below, a deep level stays put while those edges move, so its depth changes by that edge's shift.", "Each charge's spin was chosen at a k-point that splits degenerate levels, and in PBEsol unless another came close there, so a higher one may be the true one. Only its likeliest places were calculated, so a lower one may have been missed. Only the nearest neighbours are listed, so longer bonds may be left out.", "The remaining notes are on the crystal's structure and ground state.", "With spin–orbit coupling a gap in r²SCAN is usually too narrow, so it needn't be nearer the real one than the gap without."], "caution": "Some of these results are doubtful; see the notes after them.", "structure": {"cell": {"a": 20.474, "b": 8.804, "c": 8.739, "beta": 109.99}, "sites": [["Ba", "4e", 0, 0.0548, 0.25], ["Ba", "8f", 0.2166, 0.0622, 0.7744], ["Bi", "8f", 0.0812, 0.4418, 0.6843], ["P", "8f", 0.1112, 0.2127, 0.9876], ["P", "8f", 0.1447, 0.3061, 0.4508], ["O", "8f", 0.0651, 0.319, 0.4031], ["O", "8f", 0.0737, 0.0889, 0.0467], ["O", "8f", 0.0795, 0.3736, -0.0034], ["O", "8f", 0.0949, 0.1934, 0.7987], ["O", "8f", 0.1695, 0.4263, 0.3517], ["O", "8f", 0.1733, 0.358, 0.6347], ["O", "8f", 0.1708, 0.1485, 0.4386], ["O", "8f", 0.1896, 0.2079, 0.0731]], "relaxed_in": "r²SCAN", "starting_structure": "a measured one from the Crystallography Open Database"}, "values": {"stable_charges": null, "transition_levels": null, "formation_energy_with_fermi_level_at_valence_band_top_eV": null, "formation_energy_with_fermi_level_in_mid_gap_eV": null}, "ground_state": {"method": "r²SCAN", "program": "our DFT code", "energy_above_hull_meV_per_atom": 0, "magnetic_order": "none"}, "notes_on_the_results": {"notes": ["The defect's levels aren't settled, since at a charge of +2 a run didn't finish or didn't settle.", "The study goes on without counting those runs of the defect, so none of the numbers below is settled. As the Fermi level rises through the gap, the defect's charge goes from +2 to +1, then 0, then −1, then −2. (+2/+1) lies 0.25 eV above the valence-band top and 5.29 eV below the conduction-band bottom. (+1/0) lies 1.53 eV above the valence-band top and 4.01 eV below the conduction-band bottom. (0/−1) lies 2.15 eV above the valence-band top and 3.38 eV below the conduction-band bottom. (−1/−2) lies 2.67 eV above the valence-band top and 2.86 eV below the conduction-band bottom.", "At a charge of −2, it has 2 Bi at 2.09 Å, 1 P at 3.00 Å and 1 Ba at 3.03 Å, and one O atom has moved 0.8 Å away from it. At a charge of −1, with one unpaired electron and 44% of the atoms' spin on one O, it has 3 Bi at 2.14 to 2.45 Å and 1 O at 2.30 Å, and one O atom has moved 1.1 Å away from it. At a charge of 0, it has 1 O at 1.49 Å. At a charge of +1, with one unpaired electron and 85% of the atoms' spin on two O, it has 1 O at 1.36 Å. At a charge of +2, it has 2 O at 1.43 to 1.56 Å.", "Formation energy, not settled: 2.07 eV with the Fermi level in mid-gap (1.00 eV at the valence-band top and −3.47 eV at the conduction-band bottom), under the conditions of growth that favour the defect most, with a chemical potential, counted from the element at 0 K, of −1.10 eV for O, in equilibrium with O₂ gas at 1000 K and 1 bar. Under the conditions that favour it least, it costs 1.56 eV more. Where the energy is below zero, the defect would form until it had moved the Fermi level.", "At a charge of −1 the defect can capture an electron from the conduction-band bottom, which frees 2.86 eV. Its luminescence isn't settled, since its levels aren't, so these numbers are only for information. The atoms then rearrange, by 13.8 amu^½ Å in mass-weighted distance, and give 0.50 eV to phonons, so the emission peaks at 2.36 eV. Of that relaxation, 0.40 eV is the correction for the cell's size, mostly for the ions' polarisation beyond it. The motion and its forces are only those within the cell. An atom moves by 1.5 Å or more, so that distance is too long if a like site lies nearer. By the forces that set off that motion, the phonons' mean energy is 162 meV, and so the Huang–Rhys factor is 3.1. That makes the band 0.67 eV wide at half its height in the cold, and 0.67 eV at 300 K. The two states' parabolas cross 2.8 eV up, which is the classical barrier to capture without light. Any error in HSE06's gap passes into these energies.", "At a charge of +2 at least one starting structure didn't settle, or rearranged the whole cell, and is left out. That near the valence-band top, and at so high a charge, (+2/+1) may not lie in the gap at all, given the error of the correction for the cell's size.", "The remaining notes are on the crystal's structure and ground state.", "The ground state's band edges weren't searched for again with spin–orbit coupling, so its gap with that may be too wide.", "Without spin–orbit coupling, a wide gap in r²SCAN of an oxide of Bi is typically within about 10% of the measured edge of absorption."], "on_the_method": {"known_error": "This sort of defect wasn't checked systematically, but donors' levels deeper than 0.1 eV were 0.4 eV from measured ones on average, and anion vacancies' 0.6 eV; formation energies were 0.5 eV off for Schottky and Frenkel pairs, nearly all in halides, and a like calculation of neutral oxygen vacancies was 0.8 eV off."}}, "run_times": {"this_property": ["Our DFT code, r²SCAN single point (50 atoms, 16 k-points): 9 s on 16 vCPUs (AMD EPYC).", "Our DFT code, HSE06 single point with band energies (50 atoms, 9 k-points, bands at 2 k-points): 3.1 min on 16 vCPUs (AMD EPYC).", "Our DFT code, r²SCAN single point with band energies (50 atoms, 32 k-points, bands at 4 k-points): 10 s on 16 vCPUs (AMD EPYC).", "Our DFT code, r²SCAN DFPT Γ-point phonons, permittivity and Born charges with their ground state (50 atoms, 16 k-points, further k-points of its own for the field's response): 2.1 min on 16 vCPUs (AMD EPYC).", "pydefect, finite-size charge corrections, 20 runs: 2 to 6 s each on 4 vCPUs, summing to 59 s.", "Its runs, timed or not, include those on the perfect crystal, and any on an element, but not those behind its hull of competing phases."]}}